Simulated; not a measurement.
{"formula": "Pb2O3", "space_group": "P2_1/c", "property": "infrared spectrum", "method": {"name": "r²SCAN, from the harmonic vibrations at Γ and the Born charges", "program": "dft", "known_error": "In our tests of r²SCAN on 200 measured infrared and Raman lines of 41 crystals, half of the frequencies were within 1.6% and nine in ten within 7%, soft ones worst, but no intensity was compared with a measurement."}, "notes": ["By symmetry, the optical modes are 15Ag + 15Bg, seen in Raman spectra alone; and 14Au + 13Bu, seen in infrared spectra alone.", "The lines are at their harmonic, transverse frequencies. Stability away from Γ wasn't calculated. Only some are described one by one, mostly the strongest. Intensities are areas, averaged over directions and for a mole of the formula as it's written. A relative one has the largest as 100, and is null where symmetry forbids the line. Brackets give the direction of the field that is absorbed. Only the main shares of the kinetic energy are given. A line with no motion named may still stretch bonds.", "The values leave out spin–orbit coupling.", "The remaining notes are on the crystal's structure and ground state.", "The gap in r²SCAN is typically 20 to 30% too narrow, by our tests."], "caution": "The crystal's structure or ground state is in some doubt; see the notes after the results.", "values": {"infrared_active_lines": 27, "strongest_line_cm-1": 192, "its_intensity_km_per_mol": 594, "total_intensity_km_per_mol": 4382, "highest_polar_longitudinal_frequency_cm-1": 541, "lines": [{"frequency_cm-1": 41, "symmetry": "Bg", "relative_intensity": null, "raman_active": true, "kinetic_energy": "Pb 97%"}, {"frequency_cm-1": 192, "symmetry": "Bu (⊥ b)", "relative_intensity": 100, "raman_active": false, "kinetic_energy": "O 91%"}, {"frequency_cm-1": 217, "symmetry": "Au (∥ b)", "relative_intensity": 59, "raman_active": false, "kinetic_energy": "O 78%, Pb 22%"}, {"frequency_cm-1": 292, "symmetry": "Au (∥ b)", "relative_intensity": 76, "raman_active": false, "kinetic_energy": "O 94%", "motion": "stretches Pb–O"}, {"frequency_cm-1": 295, "symmetry": "Au (∥ b)", "relative_intensity": 40, "raman_active": false, "kinetic_energy": "O 98%"}, {"frequency_cm-1": 316, "symmetry": "Bu (⊥ b)", "relative_intensity": 70, "raman_active": false, "kinetic_energy": "O 94%", "motion": "stretches Pb–O"}, {"frequency_cm-1": 386, "symmetry": "Bu (⊥ b)", "relative_intensity": 66, "raman_active": false, "kinetic_energy": "O 97%", "motion": "stretches Pb–O"}, {"frequency_cm-1": 393, "symmetry": "Bu (⊥ b)", "relative_intensity": 70, "raman_active": false, "kinetic_energy": "O 92%", "motion": "stretches Pb–O"}, {"frequency_cm-1": 458, "symmetry": "Bu (⊥ b)", "relative_intensity": 46, "raman_active": false, "kinetic_energy": "O 97%", "motion": "stretches Pb–O"}, {"frequency_cm-1": 565, "symmetry": "Bg", "relative_intensity": null, "raman_active": true, "kinetic_energy": "O 99%", "motion": "stretches Pb–O"}], "all_absorbing_lines_cm-1": [53, 56, 60, 75, 84, 84, 102, 114, 139, 187, 192, 217, 226, 273, 292, 295, 316, 342, 367, 386, 393, 403, 429, 458, 467, 503, 517], "their_relative_intensities": [5, 0, 0, 1, 26, 2, 0, 1, 2, 2, 100, 59, 27, 35, 76, 40, 70, 2, 22, 66, 70, 22, 26, 46, 30, 1, 5]}, "structure": {"cell": {"a": 7.603, "b": 5.672, "c": 7.878, "beta": 113.01}, "sites": [["Pb", "4e", 0.0872, 0.2457, 0.1165], ["Pb", "4e", 0.3876, 0.7421, 0.8498], ["O", "4e", 0.063, 0.0695, 0.3584], ["O", "4e", 0.1906, 0.5899, 0.5511], ["O", "4e", 0.3677, 0.1271, 0.762]], "relaxed_in": "r²SCAN", "starting_structure": "a calculated one from the Materials Project"}, "ground_state": {"method": "r²SCAN", "program": "dft", "energy_above_hull_meV_per_atom": 9, "magnetic_order": "none"}, "notes_on_the_results": {"notes": ["The Born charges, as means over directions and each element's atoms, are 3.91 for Pb and −2.60 for O.", "The remaining notes are on the crystal's structure and ground state.", "Learned potentials relaxed some other structures of this formula and put them higher, and DFT didn't calculate them, so one may still be lower."]}, "run_times": {"this_property": ["r²SCAN DFPT Γ-point phonons, permittivity and Born charges with their ground state (20 atoms, 60 k-points, 480-point k-mesh for the field's response in a reduced basis): 35 min on 16 vCPUs (AMD EPYC)."]}}